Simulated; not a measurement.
{"formula": "MgSiP2", "space_group": "Pna2_1", "property": "point defect", "of": {"defect": "interstitial H"}, "method": {"name": "DD-RSH-CAM supercell at one k-point, with the atoms held where r²SCAN left them after a search in PBEsol, and corrected for its size", "program": "VASP 6.6.1, with our DFT code for the band gap and the permittivities, and pydefect 0.10.1 for the correction", "known_error": "Hydrogen's levels were 0.13 eV from measured ones on average in eight semiconductors."}, "notes": ["Charges from +1 to −1 were calculated, in a supercell of 64 atoms whose images lie 12.2 Å apart. There, at one mean-value k-point, away from Γ, VASP relaxed twelve defect structures with PBEsol, and then, with r²SCAN, the best at each charge that the defect held. A relaxation stops, often at its first step in the second functional, once it is predicted to gain under 4 meV more in the first or 8 meV in the second, and that gain is counted. One that runs out of steps may have up to 50 meV left. The size correction (after Kumagai and Oba) uses a static permittivity of 9.7 to 10.4 by axis.", "Only its likeliest places were calculated, so a lower one may have been missed. Only the nearest neighbours are listed, so longer bonds may be left out.", "The remaining notes are on the crystal's structure and ground state.", "The gap in r²SCAN is typically 20 to 30% too narrow, by our tests."], "caution": "Some of these results are doubtful; see the notes after them.", "structure": {"cell": {"a": 6.574, "b": 8.04, "c": 6.349}, "sites": [["Mg", "4a", 0.0881, 0.1205, 0], ["Si", "4a", 0.0694, 0.626, 0.0038], ["P", "4a", 0.0524, 0.6072, 0.3593], ["P", "4a", 0.1029, 0.1458, 0.3997]], "relaxed_in": "r²SCAN", "starting_structure": "a calculated one from the Alexandria database"}, "values": {"host_band_gap_eV": 2.72, "stable_charges": [1, -1], "transition_levels": [{"charges": "+1/-1", "above_valence_band_eV": 1.73, "below_conduction_band_eV": 0.99}]}, "ground_state": {"method": "r²SCAN", "program": "our DFT code", "energy_above_hull_meV_per_atom": 0, "magnetic_order": "none"}, "notes_on_the_results": {"notes": ["VASP then ran DD-RSH-CAM on three of the defect's structures and on the perfect cell, with the atoms held. Those are the states that were stable in r²SCAN or might become so, and the hybrid hasn't tested any other charge. The valence-band top is the perfect cell's highest level, moved by r²SCAN's step from its k-point to the true top, and the gap of 2.7 eV is DD-RSH-CAM's by our DFT code. DD-RSH-CAM's share of exact exchange falls from 100% at short range to 13% at long range, which is the inverse of the crystal's electronic permittivity, and is half way between at 0.4 Å.", "As the Fermi level rises through the gap, the defect's charge goes from +1 to −1. (+1/−1) lies 1.73 eV above the valence-band top and 0.99 eV below the conduction-band bottom. It takes more than one electron at once (negative U), and there the charge 0 lies 0.86 eV higher.", "Counting from the valence-band top, the study from r²SCAN's energies, in HSE06's gap of 2.5 eV, has (+1/−1) at 1.59 eV. That puts (+1/−1) 0.95 eV below HSE06's conduction-band bottom.", "At a charge of +1, it has 1 P at 1.40 Å, and one Mg atom has moved 0.9 Å away from it. At a charge of −1, it has 1 Si at 1.57 Å and 1 Mg at 2.03 Å.", "Another form of this crystal is 2 meV per atom lower, so this one may be unstable to a distortion that this supercell can't hold."]}, "run_times": {"this_property": ["Our DFT code, r²SCAN DFPT permittivity and Born charges with their ground state (16 atoms, 48 k-points, 180-point k-mesh for the density and further k-points of its own for the field's response): 44 s on 16 vCPUs (AMD EPYC).", "Our DFT code, RPA@r²SCAN dielectric matrix at one q-point with its ground state (16 atoms, 2 k-points, 1,400 empty bands, 150 eV screening cutoff): 30 s on 16 vCPUs (AMD EPYC).", "Our DFT code, DD-RSH-CAM single point (16 atoms, 36 k-points): 94 s on 16 vCPUs (AMD EPYC).", "Our DFT code, DD-RSH-CAM's screened stand-in single point with band energies (16 atoms, 36 k-points, bands at 6 k-points): 2.0 min on 16 vCPUs (AMD EPYC).", "Our DFT code, r²SCAN single point (16 atoms, 36 k-points): 12 s on 4 vCPUs (AMD EPYC).", "Our DFT code, HSE06 single point with band energies (16 atoms, 36 k-points, bands at 6 k-points): 2.0 min on 16 vCPUs (AMD EPYC).", "Our DFT code, r²SCAN single point with band energies (16 atoms, 64 k-points, bands at 4 k-points): 15 s on 4 vCPUs (AMD EPYC).", "Our DFT code, r²SCAN DFPT Γ-point phonons, permittivity and Born charges with their ground state (16 atoms, 48 k-points, 180-point k-mesh for the density and further k-points of its own for the field's response): 90 s on 16 vCPUs (AMD EPYC).", "pydefect, finite-size charge corrections, 14 runs: 2 to 3 s each on 4 vCPUs, summing to 30 s.", "Its runs, timed or not, include those on the perfect crystal, and the semilocal search for the defect's structures."]}}